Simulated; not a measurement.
{"formula": "Li2Pt3B", "space_group": "P4_332", "property": "relaxed structure and ground state", "method": {"name": "PBEsol", "program": "dft", "in_general": "The crystal is relaxed with density functional theory in a plane-wave PAW code, using PBEsol, a GGA functional, with spin. DFT starts from a learned potential's guess (PET-MAD or PET-OMat) where that lies near the starting structure, and from the starting structure too where the guess goes far. A few collinear magnetic orders are tried wherever a moment survives, and the relaxation keeps the starting symmetry unless such an order lowers it. All this is at 0 K, for perfectly ordered crystals, without zero-point energy, spin–orbit coupling, a Hubbard U or long-range dispersion forces."}, "structure": {"cell": {"a": 6.755}, "sites": [["Li", "8c", 0.4457, 0.4457, 0.4457], ["Pt", "12d", 0.125, 0.6896, 0.5604], ["B", "4a", 0.125, 0.125, 0.125]], "relaxed_in": "PBEsol", "starting_structure": "a measured one from the Crystallography Open Database", "before_relaxation": {"space_group": "P4_332", "cell": {"a": 6.755}, "sites": [["Li", "8c", 0.457, 0.457, 0.457], ["Pt", "12d", 0.125, 0.6921, 0.5579], ["B", "4a", 0.125, 0.125, 0.125]]}}, "values": {"volume_Å3_per_atom": 12.85, "density_g_per_cm3": 13.14, "formation_energy_eV_per_atom": -0.551, "band_gap_eV": 0.0, "magnetic_order": "none"}, "measured": ["Measured at an unlisted temperature: a = 6.755 Å (Eibenstein and Jung, Journal of Solid State Chemistry, 1997; COD 1511225). The relaxed volume is the same. In the measured cell, the relaxed fractional coordinates put every atom within 0.14 Å of its measured place. One Pt atom's 2 nearest Li in the measured crystal lie at a mean of 2.63 Å, and in the relaxed one the same atoms lie at a mean of 2.75 Å. Either the calculation or the measurement may be at fault, since published coordinates are often much less sure than the cell."], "notes_on_the_results": {"notes": ["Relaxed Li₂Pt₃B: space group P4_332, 24 atoms in the primitive cell, 12.85 Å³ per atom, 13.14 g/cm³", "Neighbours: Li has 3 Li at 2.57 Å and 9 Pt (3 at 2.75, 3 at 2.80 and 3 at 2.83 Å). Pt has 2 B at 2.15 Å (149° apart), 6 Li (2 at 2.75, 2 at 2.80 and 2 at 2.83 Å) and 4 Pt at 2.75 Å. B has 6 Pt at 2.15 Å.", "Formation energy: −0.551 eV per atom, from bcc Li (space group Im-3m), fcc Pt (space group Fm-3m) and α-rhombohedral B (space group R-3m).", "Magnetism: no moments. No lower state came from starting with parallel spins.", "Band gap (PBEsol): none, so it is a metal. The density of states at the Fermi level, averaged over about 0.1 eV, is 0.38 per eV per atom."]}, "run_times": {"this_calculation": ["PBEsol single point, 5 runs (24 atoms): from 6 s (108 k-points, light settings) to 37 s (108 k-points, spin-polarised, light settings) on 4 vCPUs, summing to 93 s.", "PBEsol relaxation (24 atoms, 128 k-points, 5 steps): 13 s on 16 vCPUs (Intel Xeon).", "PBEsol single point with band energies (24 atoms, 128 k-points, bands at 48 k-points): 17 s on 16 vCPUs (Intel Xeon).", "Together these used 14 vCPU-minutes."]}}